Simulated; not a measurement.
{"fragment": "iPr-dad", "formula": "C8H16N2", "abbreviations": {"iPr-dad": "1,4-diisopropyl-1,4-diazabutadiene, C8H16N2"}, "face": "NiAl(110)", "about": "Part of a network of reactions for the thermal atomic layer deposition of NiAl on itself. The slab was cut from the crystal at rev-vdW-DF2's lattice (a = 2.881 Å), and is 6.2 Å thick, with its lowest 50% of atoms held and Al and Ni outermost. In rev-vdW-DF2 it had the lowest surface energy of 8 endings of 5 low-index faces that aren't polar, each in its smallest cell, at chemical potentials midway between those of the film's equilibria with its two neighbouring solids. In rev-vdW-DF2's tests of this slab with Cl, CO and an adatom, a finer k-mesh than the energies' moved an energy of adsorption by up to 0.02 eV (1.2%), a wider cell (where the site was the same) by 0.01 eV (1.1%), and more held layers by 0.04 eV (2.9%), where the percentages are of those energies' mean size.", "method": "Plane-wave PAW DFT. rev-vdW-DF2 made the structures and vibrations, from starts that learned potentials proposed, and r²SCAN+rVV10, optB88-vdW and RPBE are single points on those structures. optB88-vdW is close kin to rev-vdW-DF2, so their agreement shows little, and RPBE has no dispersion, so it binds large fragments too weakly. A star marks what is adsorbed. Each fragment is alone in its cell on a clean face, where a film that grows is crowded and rough. Energies are electronic, with no zero-point energy unless they say so. The slab is Al56Ni56, with its lowest 56 atoms held, in a cell of 1.64 nm² by 25 Å, with a dipole correction. Its k-mesh is 2×2 shifted for structures and 3×3 for energies, which are extrapolated from a Gaussian smearing of 0.2 eV. Each energy had a search for lower electronic states. rev-vdW-DF2's also tested for a magnet, and the other methods have spin only where it found one. Free molecules and solids were relaxed in rev-vdW-DF2 too, in cells and meshes of their own, and each method has one cutoff for them and the slab. Atoms count as bonded within 1.22 times the sum of their covalent radii plus 0.1 Å, and hollows of different stacking aren't told apart. Wavenumbers are with the slab held still, so by the reduced mass the stretch of a bond to one of its atoms is too low, by up to about half where that atom is much the lighter.", "search": "The learned potential PET-MAD relaxed 112 starts, which were made by docking it at random sites. It then tried 96 changes to the lowest. Another learned potential relaxed 144 more starts. DFT relaxed 4 of the proposed structures.", "known_errors": ["Against 9 binding energies of H, O and small molecules on Ru, Rh and Ir, derived from measurements, the mean absolute error was 0.33 eV (29% of the mean size) in rev-vdW-DF2, 0.49 (43%) in r²SCAN+rVV10, 0.33 (29%) in optB88-vdW and 0.29 (25%) in RPBE. In rev-vdW-DF2, all of them were too strong. RPBE's error is mostly that of NH₃ and two alkanes, which it binds too weakly or not at all. In rev-vdW-DF2, 7 differences between them of over 0.2 eV (0.61 on average) were 25% off, and 100% had the right sign. So rev-vdW-DF2 missed our pass mark (0.2 eV and 25%, with differences under 50% off and 85% right in sign). Trends between faces are barely tested. No measured case had a halogen, a precursor or a large ligand, or was on Mo or a compound.", "A random 75 early fragments were searched again, about three times as hard and from another seed. In rev-vdW-DF2 that found a state over 0.1 eV lower (3% of a mean formation energy) in 6 of them, by at most 0.8 eV. The larger ones among them had had about 50 to 65 starts on PET-MAD, where later ones have 112."], "adsorption_energy_eV": {"reaction": "iPr-dad(g) → iPr-dad*", "rev-vdW-DF2": -2.15, "r²SCAN+rVV10": -2.43, "optB88-vdW": -2.25, "RPBE": 0.01, "range": "2.44 eV, 143% of their mean size (0.28 eV without RPBE)", "signs": "too near zero to tell"}, "formation_energy_eV": {"reaction": "8 CH4(g) + 2 NH3(g) → iPr-dad* + 11 H2(g)", "rev-vdW-DF2": 6.14, "r²SCAN+rVV10": 6.97, "optB88-vdW": 5.94, "RPBE": 9.61, "range": "3.67 eV, 51% of their mean size (1.03 eV without RPBE)", "signs": "agree"}, "desorption": {"about": "Whole, by detailed balance with an ideal gas, assuming that every collision sticks with no barrier, on 15 sites a nm². It may react sooner. The adsorbate's atoms vibrate harmonically on a rigid slab, with imaginary modes and those under 50 cm⁻¹ raised to that, which understates the entropy of what is loosely bound.", "°C": [200, 300, 400], "rev-vdW-DF2_zero_point_change_on_adsorbing_eV": 0.03, "free_energy_of_adsorption_at_10_Pa_eV": {"rev-vdW-DF2": [-0.63, -0.32, -0.01], "r²SCAN+rVV10": [-0.91, -0.59, -0.29], "optB88-vdW": [-0.72, -0.41, -0.1]}, "log10_rate_constant_per_s": {"rev-vdW-DF2": [-2.9, 1.0, 3.7], "r²SCAN+rVV10": [-5.8, -1.4, 1.6], "optB88-vdW": [-3.8, 0.2, 3.0], "range": [2.9, 2.4, 2.1]}, "unbound_at_this_structure_or_too_weakly_bound_for_a_rate_in": ["RPBE"]}, "in_rev-vdW-DF2": {"bonded": "N to 1 Al and 1 Ni; C to 1 Ni; N to 1 Al", "bonds_to_the_slab_Å": {"N11–Al(s)": [1.93], "N11–Ni(s)": [2.06], "C12–Ni(s)": [2.08], "N16–Al(s)": [1.96]}, "own_bonds_Å": {"C1–C5": 1.52, "C5–C7": 1.53, "C5–N11": 1.5, "N11–C12": 1.46, "C12–C14": 1.44, "C14–N16": 1.32, "N16–C17": 1.48, "C17–C19": 1.52, "C17–C23": 1.53}, "bader_charge_e": -1.28, "bader_charges_e": {"C1": 0.02, "C5": 0.32, "C7": 0.01, "N11": -1.27, "C12": 0.14, "C14": 0.52, "N16": -1.36, "C17": 0.33, "C19": 0.02, "C23": 0.02}, "work_function_eV": {"clean": 4.87, "with_it": 4.12}, "d_band_centre_of_the_bonded_atoms_when_clean_eV": -1.54, "largest_move_of_a_slab_atom_Å": 0.19, "wavenumbers_cm-1": "42 51 59 80 85 100 144 167 195 218 226 239 246 263 294 313 321 387 393 430 438 505 546 607 694 797 829 850 891 896 907 919 925 928 936 997 1074 1101 1109 1117 1151 1153 1173 1266 1284 1296 1319 1340 1342 1348 1361 1364 1375 1419 1427 1430 1432 1441 1445 1448 1452 1502 2800 2836 2927 2930 2931 2933 2943 2989 2996 2998 3001 3003 3007 3008 3009 3014", "poses_and_their_eV_above_it_on_the_structures_mesh": [["N to 1 Al and 1 Ni; C to 1 Ni; N to 1 Al", 0.0], ["N to 1 Al and 1 Ni; C to 1 Ni (×2); N to 1 Al", 0.04], ["N to 1 Al and 1 Ni (×2); C to 1 Ni (×2)", 0.05]], "structure_Å": "C1 0.00 0.00 3.45; H2 0.35 0.71 4.21; H3 0.85 -0.29 2.82; H4 -0.37 -0.90 3.98; C5 -1.10 0.64 2.62; H6 -0.69 1.57 2.17; C7 -2.30 1.05 3.47; H8 -2.72 0.19 4.03; H9 -3.10 1.48 2.85; H10 -1.99 1.80 4.20; N11 -1.49 -0.20 1.43; C12 -2.26 -1.39 1.75; H13 -3.20 -1.16 2.28; C14 -1.67 -2.58 2.32; H15 -2.32 -3.10 3.05; N16 -0.49 -3.08 2.05; C17 0.11 -4.15 2.89; H18 0.45 -4.93 2.18; C19 -0.86 -4.82 3.86; H20 -0.33 -5.64 4.36; H21 -1.21 -4.13 4.64; H22 -1.72 -5.25 3.34; C23 1.35 -3.59 3.59; H24 1.07 -2.82 4.32; H25 1.88 -4.40 4.12; H26 2.04 -3.15 2.86; Al(s) -2.54 0.55 -0.01; Ni(s) -0.12 -0.42 -0.11; Ni(s) -2.61 -2.18 -0.14; Al(s) -0.04 -2.94 0.14"}, "run_times": ["a search for a fragment's poses with the learned potential PET-MAD (138 atoms): 1,121 s on 16 vCPUs (AMD EPYC).", "relaxations with a learned potential, and not DFT (138 atoms): 33 s on one shared H100.", "rev-vdW-DF2 relaxation of a slab, 5 runs (112 to 138 atoms): 39 to 625 s each on 16 vCPUs (AMD EPYC).", "rev-vdW-DF2 single point on a slab, with a search for lower electronic states, 4 runs (112 to 138 atoms): 30 to 602 s each on 16 vCPUs (AMD EPYC).", "r²SCAN+rVV10 single point on a slab, with a search for lower electronic states, 2 runs (112 to 138 atoms): 181 to 345 s each on 16 vCPUs (AMD EPYC).", "optB88-vdW single point on a slab, with a search for lower electronic states, 2 runs (112 to 138 atoms): 49 to 156 s each on 16 vCPUs (AMD EPYC).", "RPBE single point on a slab, with a search for lower electronic states, 2 runs (112 to 138 atoms): 39 to 113 s each on 16 vCPUs (AMD EPYC).", "rev-vdW-DF2 force constants of an adsorbate by finite differences in the DFT code, 5 runs (138 atoms): 1,034 to 1,459 s each on 16 vCPUs (AMD EPYC)."]}